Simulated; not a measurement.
{"formula": "MgInGa", "space_group": "P-62m", "property": "electric field gradients and quadrupole couplings", "method": {"name": "r²SCAN", "program": "dft", "known_error": "In our tests on 74 crystals, 83 quadrupole couplings of various elements lay typically 10% from the measured ones, and within 25% four times in five, though small ones can be far off."}, "notes": ["The gradients are for atoms at rest. Vzz is the tensor's principal value of largest size. A coupling is the size of eQVzz/h, for the isotope's tabulated quadrupole moment Q (Stone, IAEA, INDC(NDS)-0833, 2021). A site's number counts its element's sites in the structure's order.", "Spin–orbit coupling is left out, which can move the gradients at and beside In. In our tests it moved some heavy elements' by next to nothing, and Bi's in Bi₂Se₃ by over half."], "caution": "Some of these results are doubtful; see the notes after them.", "structure": {"cell": {"a": 7.362, "c": 4.105}, "sites": [["Mg", "3f", 0.2589, 0, 0], ["In", "3g", 0.6057, 0, 0.5], ["Ga", "1b", 0, 0, 0.5], ["Ga", "2c", "1/3", "2/3", 0]], "relaxed_in": "r²SCAN", "starting_structure": "a calculated one from the Alexandria database"}, "values": {"sites": {"Mg": {"Vzz_1e21_V_per_m2": 0.52, "asymmetry": 0.43, "isotope": "25Mg", "quadrupole_coupling_size_MHz": 2.51, "highest_NQR_line_MHz": 0.729}, "In": {"Vzz_1e21_V_per_m2": 3.54, "asymmetry": 0.72, "isotope": "115In", "quadrupole_coupling_size_MHz": 66.1, "highest_NQR_line_MHz": 10.5}, "Ga1": {"Vzz_1e21_V_per_m2": -3.31, "asymmetry": 0.0, "Vzz_axis": "along c", "isotope": "69Ga", "quadrupole_coupling_size_MHz": 13.7, "highest_NQR_line_MHz": 6.84}, "Ga2": {"Vzz_1e21_V_per_m2": 5.62, "asymmetry": 0.0, "Vzz_axis": "along c", "isotope": "69Ga", "quadrupole_coupling_size_MHz": 23.2, "highest_NQR_line_MHz": 11.6}}}, "ground_state": {"method": "r²SCAN", "program": "dft", "energy_above_hull_meV_per_atom": 69, "magnetic_order": "none"}, "notes_on_the_results": {"notes": ["By Löwdin's projections, Ga1's p orbital along the axis of Vzz holds 1.21 electrons, and the two across it 0.94 each on average; Ga2's p orbital along the axis of Vzz holds 0.69 electrons, and the two across it 0.92 each on average. These counts move charge from anions to cations, so they compare only between sites with like neighbours, and to about 0.03 electron. In our tests such counts followed large changes of a gradient, but not always those of about 10%.", "At Mg and In, a coarser mesh of k-points may change the gradient by up to a quarter, or by 0.04 × 10²¹ V/m² where it is small.", "The remaining notes are on the crystal's structure and ground state.", "The crystal lies 69 meV per atom above another structure of this formula, one from Alexandria in space group F-43m."]}, "run_times": {"this_property": ["r²SCAN single point with electric field gradients (9 atoms, 2,420 k-points): 27 s on 16 vCPUs (Intel Xeon).", "r²SCAN single point with electric field gradients (9 atoms, 1,296 k-points): 56 s on 4 vCPUs (Intel Xeon).", "r²SCAN single point (9 atoms, 588 k-points): 51 s on 4 vCPUs (Intel Xeon).", "Together these used 14 vCPU-minutes."]}}